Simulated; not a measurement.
{"what": "Decomposition of CH3NHCN in the gas", "formula": "C2H4N2", "about": "The first step by which one uncharged molecule falls into two, in the gas, which competes with atomic layer deposition. Routes of several steps, chains of radicals, reactions between molecules and those on surfaces weren't searched, and any of them can be far faster. The molecule is a precursor, a co-reactant or a possible by-product of a cycle that deposits a conductor, and may never have been made. Formulas show which atoms are joined, and no multiple bonds.", "method": {"program": "The DFT code, in Gaussian basis sets, with all electrons and scalar relativity (X2C), but for the values that are marked as in plane waves.", "search": "The learned potential OrbMol-v2 searched each species' shapes, conformers and spins. It also ranked the breaking of every bond outside a ring, and the usual eliminations, in which an atom or group moves through a ring of up to six to another that then leaves. It sought the saddles of up to six with low products. DFT followed the loss of each ligand from a metal, and what the potential found likeliest of the rest. Retro-ene steps, those that break two bonds of a ring, and most within one alkyl group weren't searched.", "structures": "The lowest few forms of each low spin, and the saddles, were relaxed in PBE0-D3(BJ), which also gave the harmonic vibrations. That used x2c-TZVPPall on C and H, and the energies' basis on other atoms.", "energies": "Single points on those structures, each with a search for lower electronic states, in x2c-TZVPPall (quadruple zeta from K on) with added diffuse functions, and with no counterpoise correction. Open shells are unrestricted, and so is a singlet where that lowers it. Each species has the spin that is lowest in ωB97M-V, which is the main method, and a saddle has the molecule's. ωB97M(2) is a double hybrid, which can fail badly for a partly filled d shell.", "CCSD(T)": "On restricted Hartree–Fock orbitals, in x2c-TZVPPall, plus MP2's change on going to x2c-QZVPPall with added diffuse functions. Hf to Hg instead have cc-pwCVTZ-PP and cc-pwCVQZ-PP, with core potentials. The valence is correlated, with any shells just under it. It isn't extrapolated to a complete basis.", "plane_waves": "Four functionals that are used on metals' surfaces are shown for comparison, and enter no rate. They are PAW single points on the same structures and spins, with 10 Å or more between periodic images, and cutoffs centred on 510 or 570 eV. RPBE has no dispersion, and optB88-vdW is close kin to rev-vdW-DF2, so their agreement shows little.", "thermal_terms": "An ideal gas of rigid rotors with unscaled harmonic vibrations, in one conformer. The entropy of modes under about 100 cm⁻¹ is damped by Grimme's formula. All the methods share these terms, and the spin–orbit shift.", "charges_and_bond_orders": "Intrinsic charges come from the DFT code's own form of intrinsic atomic orbitals, and bond orders are Wiberg–Mayer indices in similar orbitals.", "rates": "A channel with a saddle has transition-state theory's rate, with no tunnelling. One without is a rough ceiling, as no path was calculated: the equilibrium constant, times the rate at which its products would rejoin at every collision of hard spheres 5 Å across. That ceiling and kT/h cap every channel. A barrier to rejoining, a change of spin or the need to line up can make the real rate lower by powers of ten. Each is then slowed to 100 Pa of N2 by Lindemann and Hinshelwood's formula, with strong collisions and harmonic states. They're forward rates alone, and an error of 10 kJ/mol changes one 8-fold at 300 °C. The shared entropies' error can be tenfold too, and isn't in the spread."}, "check_against_measurements": "On 36 measured main-group bond enthalpies (nearly all to H, halogens or alkyls, and none of them to Ga or In), ωB97M-V is off by a mean of 10 kJ/mol (3.1%), and passes the marks that were set beforehand. A check on 9 measured activation energies (of β-hydride elimination from alkyls of B, Al and Ga, and of the decay of SiH4, Si2H6 and GeH4) missed its marks, as only 5 gave a saddle in PBE0. With ωB97M-V added for such saddles, 9 of the same cases give one, and ωB97M-V is off by a mean of 10 kJ/mol (6.3%), and most on Si2H6, whose saddle lies under its products. Its changes between like molecules are 83% off, and too few are clear for a verdict. Against 5 measured rates of silanes' and aluminium alkyls' eliminations at high pressure, the rates were off by a mean factor of 18.1 in ωB97M-V, 19.8 in PBE0-D3(BJ) and 86.0 in r²SCAN-D4. As free-energy barriers, in ωB97M-V, 8 differences between them of over 0.2 eV (0.68 on average) were 29% off, and 100% had the right sign. So ωB97M-V missed our pass mark (tenfold, with differences under 50% off and 85% right in sign). No transition metal's rate was checked, nor the slowing at low pressure.", "searched": {"starts_of_the_molecule": 24, "channels_ranked_by_the_learned_potential": 6, "saddles_sought": 1, "saddles_that_it_found": 1}, "doubts": ["A molecule with a ring or a multiple bond often falls apart fastest by a shift of hydrogen, a retro-ene step or its ring's opening, which the total lacks.", "Some of these results are doubtful; see the notes after them."], "channels": [{"reaction": "CH3NHCN → CH3 + NHCN", "how": "a covalent bond breaks", "products_less_the_molecule": {"enthalpy_at_298_K_kJ_per_mol": {"ωB97M-V": 319.6, "PBE0-D3(BJ)": 307.4, "r²SCAN-D4": 274.5, "ωB97M(2)": 327.2, "CCSD(T)": 317.9}, "agreement": "They agree on its sign, and span 53 kJ/mol, or 16% of ωB97M-V's.", "the_same_in_plane_waves": {"rev-vdW-DF2": 304.4, "r²SCAN+rVV10": 277.4, "optB88-vdW": 295.0, "RPBE": 269.7}, "PBE0-D3(BJ)_entropy_at_298_K_and_1_bar_J_per_mol_K": 150}, "ceiling_on_the_forward_rate_at_300_°C": {"log10_per_s_in_100_Pa_of_N2": {"ωB97M-V": -11.9, "PBE0-D3(BJ)": -11.0, "r²SCAN-D4": -8.5, "ωB97M(2)": -12.5, "CCSD(T)": -11.8}, "in_ωB97M-V": {"at_high_pressure": {"log10_per_s": -11.1, "Arrhenius_energy_kJ_per_mol": 320, "log10_of_the_prefactor_per_s": 18.0}, "log10_of_the_share_of_10_Pa_of_this_reactant_that_this_step_alone_would_split_at_equilibrium": -8.6}}}, {"reaction": "CH3NHCN → CH3NCN + H", "how": "a covalent bond breaks", "products_less_the_molecule": {"enthalpy_at_298_K_kJ_per_mol": {"ωB97M-V": 380.7, "PBE0-D3(BJ)": 361.8, "r²SCAN-D4": 348.2, "ωB97M(2)": 385.3, "CCSD(T)": 382.9}, "agreement": "They agree on its sign, and span 37 kJ/mol, or 10% of ωB97M-V's.", "the_same_in_plane_waves": {"rev-vdW-DF2": 362.5, "r²SCAN+rVV10": 348.9, "optB88-vdW": 357.0, "RPBE": 337.4}, "PBE0-D3(BJ)_entropy_at_298_K_and_1_bar_J_per_mol_K": 114}, "ceiling_on_the_forward_rate_at_300_°C": {"log10_per_s_in_100_Pa_of_N2": {"ωB97M-V": -18.2, "PBE0-D3(BJ)": -16.5, "r²SCAN-D4": -15.2, "ωB97M(2)": -18.6, "CCSD(T)": -18.4}, "in_ωB97M-V": {"at_high_pressure": {"log10_per_s": -18.2, "Arrhenius_energy_kJ_per_mol": 380, "log10_of_the_prefactor_per_s": 16.5}, "log10_of_the_share_of_10_Pa_of_this_reactant_that_this_step_alone_would_split_at_equilibrium": -12.4}}}, {"reaction": "CH3NHCN → CH2NCN + H2", "how": "H moves from C to H through a ring of 4 atoms, and the bond between that H and N breaks", "products_less_the_molecule": {"enthalpy_at_298_K_kJ_per_mol": {"ωB97M-V": 129.4, "PBE0-D3(BJ)": 139.9, "r²SCAN-D4": 123.8, "ωB97M(2)": 127.2, "CCSD(T)": 119.4}, "agreement": "They agree on its sign, and span 21 kJ/mol, or 16% of ωB97M-V's.", "the_same_in_plane_waves": {"rev-vdW-DF2": 107.9, "r²SCAN+rVV10": 124.6, "optB88-vdW": 102.8, "RPBE": 98.7}, "PBE0-D3(BJ)_entropy_at_298_K_and_1_bar_J_per_mol_K": 107}, "saddle": {"notes": "It's the lowest of 16 tries with the learned potential, refined in PBE0-D3(BJ). It was followed downhill to both sides in PBE0-D3(BJ).", "over_the_molecule": {"enthalpy_at_298_K_kJ_per_mol": {"ωB97M-V": 397.3, "PBE0-D3(BJ)": 382.5, "r²SCAN-D4": 372.6, "ωB97M(2)": 401.4, "CCSD(T)": 399.3}, "agreement": "They agree on its sign, and span 29 kJ/mol, or 7% of ωB97M-V's.", "the_same_in_plane_waves": {"rev-vdW-DF2": 359.5, "r²SCAN+rVV10": 370.7, "optB88-vdW": 365.6, "RPBE": 356.4}, "PBE0-D3(BJ)_entropy_at_298_K_and_1_bar_J_per_mol_K": -7}, "in_PBE0-D3(BJ)": {"imaginary_wavenumber_cm⁻¹": 1759, "breaking": [{"bond": "C–H", "length_Å": 1.364, "PBE0_order": 0.43}, {"bond": "N–H", "length_Å": 1.549, "PBE0_order": 0.11}], "forming": [{"bond": "H–H", "length_Å": 0.975, "PBE0_order": 0.24}], "atoms_Å": "C 0.000 0.000 0.000; H -0.105 0.401 -1.012; H 0.449 -1.215 -0.427; H 0.917 0.280 0.511; N -1.123 -0.052 0.853; H -0.291 -1.187 0.207; C -2.276 -0.119 0.205; N -3.311 -0.183 -0.318"}}, "forward_rate_at_300_°C": {"log10_per_s_in_100_Pa_of_N2": {"ωB97M-V": -23.5, "PBE0-D3(BJ)": -22.2, "r²SCAN-D4": -21.3, "ωB97M(2)": -23.9, "CCSD(T)": -23.7}, "in_ωB97M-V": {"at_high_pressure": {"log10_per_s": -23.5, "Arrhenius_energy_kJ_per_mol": 402, "log10_of_the_prefactor_per_s": 13.1}, "log10_of_the_share_of_10_Pa_of_this_reactant_that_this_step_alone_would_split_at_equilibrium": -1.0}}}], "these_channels_together": {"conditions": "10 Pa of the vapour in 100 Pa of N2. In ωB97M-V at 300 °C the fastest is CH3NHCN → CH3 + NHCN, which has only a ceiling. It's for single molecules, with no oligomer counted.", "fastest_of_them_at_300_°C": "the same in every method", "log10_of_the_ceiling_on_the_forward_rate_per_s": {"100 °C": {"ωB97M-V": -27.0, "PBE0-D3(BJ)": -25.4, "r²SCAN-D4": -21.2, "ωB97M(2)": -28.0, "CCSD(T)": -26.8}, "200 °C": {"ωB97M-V": -17.8, "PBE0-D3(BJ)": -16.6, "r²SCAN-D4": -13.5, "ωB97M(2)": -18.6, "CCSD(T)": -17.6}, "300 °C": {"ωB97M-V": -11.9, "PBE0-D3(BJ)": -11.0, "r²SCAN-D4": -8.5, "ωB97M(2)": -12.5, "CCSD(T)": -11.8}, "400 °C": {"ωB97M-V": -7.9, "PBE0-D3(BJ)": -7.1, "r²SCAN-D4": -5.2, "ωB97M(2)": -8.4, "CCSD(T)": -7.8}}, "spread_across_methods_in_powers_of_ten": {"100 °C": 6.8, "200 °C": 5.1, "300 °C": 4.0, "400 °C": 3.2}, "°C_at_which_the_ceiling_on_the_forward_rate_reaches_0.01_per_s": {"ωB97M-V": 650, "PBE0-D3(BJ)": 620, "r²SCAN-D4": 535, "ωB97M(2)": 670, "CCSD(T)": 645}, "°C_at_which_CH3NHCN → CH3 + NHCN_alone_would_split_1%_of_10_Pa_of_its_reactant_at_equilibrium": {"ωB97M-V": 765, "PBE0-D3(BJ)": 725, "r²SCAN-D4": 620, "ωB97M(2)": 790, "CCSD(T)": 760}}, "species": [{"species": "CH3NHCN", "spin_in_ωB97M-V": "singlet", "in_PBE0-D3(BJ)": {"bond_lengths_Å": {"C–H": [1.09], "C–N": [1.16, 1.33, 1.46], "N–H": [1.01]}, "dipole_moment_D": 4.9, "highest_filled_level_eV": -7.53, "orbital_gap_eV": 6.99, "zero_point_energy_kJ_per_mol": 165.8, "entropy_at_298_K_J_per_mol_K": 291, "atoms_Å": "C 0.000 0.000 0.000; H -0.178 0.887 -0.605; H 0.180 -0.850 -0.664; H 0.884 0.174 0.612; N -1.140 -0.206 0.883; H -1.002 -0.859 1.637; C -2.360 -0.226 0.355; N -3.419 -0.195 -0.107"}}, {"species": "CH3", "spin_in_ωB97M-V": "doublet", "in_PBE0-D3(BJ)": {"bond_lengths_Å": {"C–H": [1.08]}, "atoms_Å": "C 0.000 0.000 0.000; H 0.208 0.568 0.894; H -0.318 -1.029 0.076; H 0.110 0.460 -0.970"}}, {"species": "NHCN", "spin_in_ωB97M-V": "doublet", "in_PBE0-D3(BJ)": {"bond_lengths_Å": {"C–N": [1.19, 1.27], "N–H": [1.02]}, "atoms_Å": "N 0.000 0.000 0.000; C -0.714 -0.021 -0.949; N -1.422 -0.150 -1.992; H -2.083 0.615 -2.121"}}, {"species": "CH3NCN", "spin_in_ωB97M-V": "doublet", "in_PBE0-D3(BJ)": {"bond_lengths_Å": {"C–H": [1.09], "C–N": [1.18, 1.27, 1.44]}, "atoms_Å": "C 0.000 0.000 0.000; H -0.271 0.969 -0.428; H -0.287 -0.802 -0.682; H 1.086 0.014 0.126; N -0.598 -0.090 1.307; C -1.387 -1.051 1.573; N -2.130 -1.909 1.904"}}, {"species": "H", "spin_in_ωB97M-V": "doublet"}, {"species": "CH2NCN", "spin_in_ωB97M-V": "singlet", "in_PBE0-D3(BJ)": {"bond_lengths_Å": {"C–H": [1.09], "C–N": [1.16, 1.27, 1.33]}, "atoms_Å": "C 0.000 0.000 0.000; H 0.295 0.768 0.716; H -1.058 -0.174 -0.170; N 0.830 -0.707 -0.650; C 2.140 -0.531 -0.476; N 3.291 -0.456 -0.398"}}, {"species": "H2", "spin_in_ωB97M-V": "singlet", "in_PBE0-D3(BJ)": {"bond_lengths_Å": {"H–H": [0.74]}, "atoms_Å": "H 0.000 0.000 0.000; H -0.017 0.678 -0.309"}}], "relaxed_again_in_plane_waves": {"method": "From the same search, relaxed in rev-vdW-DF2 with the spin held, and with vibrations by finite differences. Its entropy is harmonic, at 1 bar, with softer modes raised to 50 cm⁻¹.", "species": [{"species": "CH3NHCN", "in_rev-vdW-DF2": {"spin": "singlet", "entropy_at_298_K_J_per_mol_K": 287, "wavenumbers_cm⁻¹_(imaginary_as_negative)": "147 211 394 511 615 910 1105 1129 1169 1411 1417 1444 1470 2248 2938 3020 3056 3470"}}]}, "notes_on_the_results": {"doubts": ["The DFT code warned of NHCN in CCSD(T) (reference not lowest), so that method's value is less sure."]}, "run_times": ["search over shapes, conformers and spins, with the learned potential OrbMol-v2, 6 runs (2 to 8 atoms): 13 to 19 s each on 4 vCPUs (AMD EPYC).", "rev-vdW-DF2 relaxations and vibrations in plane waves, in the DFT code (8 atoms): 331 s on 8 vCPUs (AMD EPYC).", "single points in four functionals in plane waves, in the DFT code, 9 runs (1 to 8 atoms): 44 to 135 s each on 8 vCPUs (AMD EPYC).", "PBE0-D3(BJ) relaxations and vibrations, in the DFT code, 7 runs (1 to 8 atoms): 3 to 106 s each on 4 vCPUs (AMD EPYC).", "single points in four functionals, with PBE0's charges and bond orders, in the DFT code, 8 runs (1 to 8 atoms): 4 to 51 s each on 4 vCPUs (AMD EPYC).", "survey of the ways to fall apart, with the learned potential OrbMol-v2 (8 atoms): 29 s on 4 vCPUs (AMD EPYC).", "CCSD(T) in a triple-zeta basis, and MP2 in a quadruple-zeta one, in the DFT code, 4 runs (6 to 8 atoms): 13 to 44 s each on 8 vCPUs (AMD EPYC).", "CCSD(T) in a triple-zeta basis, and MP2 in a quadruple-zeta one, in the DFT code, 5 runs (1 to 4 atoms): 2 to 49 s each on 4 vCPUs (AMD EPYC, Intel Xeon).", "search for a saddle point, with the learned potential OrbMol-v2 (8 atoms): 55 s on 4 vCPUs (AMD EPYC).", "PBE0-D3(BJ) saddle search and vibrations, in the DFT code (8 atoms): 76 s on 4 vCPUs (AMD EPYC)."]}